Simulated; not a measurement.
{"formula": "Pd6Sb2Se", "space_group": "P-62m", "property": "plasma frequency and Fermi velocity", "method": {"name": "r²SCAN", "program": "The DFT code and BoltzTraP2 26.3.1", "known_error": "In our tests on 28 metals, its plasma frequencies missed the measured ones by 13% in the median and were mostly too high, most of all in the magnets Fe and FeSn, at 1.7 and 2.6 times the measured."}, "notes": ["BoltzTraP2 interpolated the bands from 777 irreducible k-points. The sums over the Fermi surface are at 300 K, without spin–orbit coupling. The plasma frequency is Drude's, unscreened. All electrons are taken to have one mean free path λ, which isn't calculated. Correlations that make electrons heavier are left out."], "values": {"plasma_frequency_eV": 4.33, "rms_fermi_velocity_1e5_m_per_s": 4.28, "resistivity_times_mean_free_path_1e-16_ohm_m2": 12.7, "lowest_plasma_frequency_eV": 4.27, "highest_plasma_frequency_eV": 4.35, "resistivity_times_mean_free_path_along_best_axis_1e-16_ohm_m2": 11.4, "resistivity_times_mean_free_path_along_worst_axis_1e-16_ohm_m2": 13.4}, "structure": {"cell": {"a": 7.348, "c": 3.272}, "sites": [["Pd", "3f", 0.2856, 0, 0], ["Pd", "3g", 0.6201, 0, 0.5], ["Sb", "2c", "1/3", "2/3", 0], ["Se", "1b", 0, 0, 0.5]], "relaxed_in": "r²SCAN", "starting_structure": "a calculated one from the Alexandria database"}, "ground_state": {"method": "r²SCAN", "program": "dft", "energy_above_hull_meV_per_atom": 116, "magnetic_order": "none"}, "notes_on_the_results": {"notes": ["The plasma frequency is 4.35 eV in the ab plane and 4.27 along c, with a root mean square of 4.33. On their own k-mesh, these sums have 0.67 states per eV and atom at the Fermi level.", "The resistivity times λ is 13.4 × 10⁻¹⁶ Ω m² in the ab plane and 11.4 along c, with a harmonic mean of 12.7."]}, "run_times": {"this_property": ["r²SCAN single point with band energies, 2 runs (9 atoms, 324 k-points): 37 s (bands at 64 k-points) and 55 s (bands at 132 k-points) on 4 vCPUs (Intel Xeon).", "r²SCAN single point with band energies, 5 runs (9 atoms, 324 k-points): from 15 s (bands at 320 k-points) to 62 s (bands at 315 k-points) on 16 vCPUs, summing to 2.4 min.", "BoltzTraP2, band interpolation and Boltzmann transport, 4 runs (9 atoms, 4 bands): from 9 s (315 irreducible k-points) to 20 s (777 irreducible k-points) on 4 vCPUs (AMD EPYC), summing to 49 s.", "Together these used 47 vCPU-minutes."]}}